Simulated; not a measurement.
{"formula": "Sc2NbCu", "space_group": "P4/mmm", "property": "Bader charges", "method": {"name": "r²SCAN, with Bader's analysis of the density", "program": "our DFT code", "known_error": "In our tests on over 100 crystals, our DFT code's and VASP's mean charges of an element differed by 0.01 e in the median, and by about 0.3 e at most, in perchlorates, where our DFT code's match a calculation with all the electrons."}, "notes": ["A Bader charge is not an oxidation state: in a salt it's usually smaller, and in an alloy it also counts how the atoms share the space.", "Our own script averages the atoms' charges, and gives any maximum of the density on a bond between two like atoms of a non-metal or metalloid to those atoms.", "Electrons between the atoms, as in an electride, count as an atom's unless the density has a maximum there."], "structure": {"cell": {"a": 3.085, "c": 7.845}, "sites": [["Sc", "2g", 0, 0, 0.2776], ["Nb", "1c", 0.5, 0.5, 0], ["Cu", "1d", 0.5, 0.5, 0.5]], "relaxed_in": "r²SCAN", "starting_structure": "a calculated one from the Alexandria database"}, "values": {"mean_charges_e": {"Sc": 1.34, "Nb": -1.24, "Cu": -1.44}, "mean_basin_volumes_Å3": {"Sc": 12.1, "Nb": 28.6, "Cu": 21.9}}, "ground_state": {"method": "r²SCAN", "program": "our DFT code", "energy_above_hull_meV_per_atom": 114, "magnetic_order": "none"}, "run_times": {"this_property": ["Our DFT code, r²SCAN single point with Bader charges (4 atoms, 2,700 k-points): 15 s on 4 vCPUs (AMD EPYC)."]}}